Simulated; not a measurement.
{"formula": "Cu2NiO4", "space_group": "C2/c", "property": "lattice thermal conductivity", "of": {"temperature_K": 300}, "method": {"name": "the phonons' Boltzmann equation with three-phonon, four-phonon and isotope scattering but none by spins, and wave-like tunnelling between branches, on forces from r²SCAN+U", "program": "The DFT code, phono3py 4.13 and FourPhonon 1.3, with our own scripts for the force constants", "known_error": "In our test of r²SCAN near 300 K on 44 crystals that are bonded in three dimensions, it lay typically 13% above single crystals' measured values and 50% above polycrystals', and one in ten was off by a factor of 2. None of those was a metal or a magnet, or held hydrogen."}, "notes": ["The crystal is taken as perfectly ordered, and any mixing of its elements on one kind of site, as in a solid solution, would usually lower the conductivity, and greatly if their masses differ widely.", "The conductivity is a mean over directions, for the perfect lattice as it is at 0 K, whether or not that survives to this temperature.", "The force constants were fitted to the forces in 50 randomly displaced supercells, with Born charges found by perturbation theory with PBEsol+U, on the crystal as relaxed in that, with a U of 6.2 eV on Ni.", "The strongest bonds set the cubic forces' share, which says little of a loosely held atom.", "The carriers' medians are weighted by the heat that each mode carries, and that of the free path needn't be the product of the other two. These medians follow whichever modes still carry the heat, so more scattering can raise them.", "Branches are counted from the lowest at each wavevector.", "The phonons' mesh has 630 wavevectors, and a listed mode's share of the heat is that of all its equivalent wavevectors together. The modes nearest Γ also stand for the longer waves that the mesh misses, so their shares, and those of the lowest frequencies, depend on the mesh.", "Tunnelling between branches is in the conductivity, and is left out of the shares of the heat and of the medians.", "An element's sites are numbered in the order in which the structure lists them.", "The heat capacity and the diffusivity too are the vibrations' alone.", "Wavevectors q are in the reciprocal axes of the conventional cell. After ≡ comes the shortest equivalent one.", "The remaining notes are on the crystal's structure and ground state.", "r²SCAN binds monovalent Cu in oxides too weakly against divalent Cu and the metal, by about 0.1 eV for each Cu atom in our test against measurement. So it makes Cu₂O unstable against CuO and Cu, though the real one is stable.", "In our tests on oxides of divalent Mn or Ni, the gap in r²SCAN with a U was mostly too narrow, by up to 1.8 eV.", "r²SCAN+U can choose the wrong magnetic order, or give one to a crystal that really has none."], "values": {"conductivity_W_per_m_K": 8.3, "conductivity_by_axis_W_per_m_K": {"a": 7.3, "b": 8.8, "c": 7.5}, "principal_conductivities_W_per_m_K": [7.1, 8.8, 9.0], "isotopically_pure_conductivity_W_per_m_K": 8.4, "conductivity_in_100_nm_grains_W_per_m_K": 5.4, "conductivity_by_axis_within_one_100_nm_grain_W_per_m_K": {"a": 5.0, "b": 5.3, "c": 5.0}, "frequency_below_which_heat_is_carried_in_100_nm_grains_cm-1": {"50%": 89, "90%": 240}, "percent_of_heat_by_the_lowest_three_branches_in_100_nm_grains": 77, "lattice_thermal_diffusivity_mm2_per_s": 2.6, "isochoric_heat_capacity_MJ_per_m3_K": 3.21, "heat_carriers": {"median_free_path_nm": 46, "median_speed_km_per_s": 3.7, "median_lifetime_ps": 11, "percent_of_heat_capacity_that_carries_half_the_heat": 0.65}, "frequency_below_which_heat_is_carried_cm-1": {"50%": 69, "90%": 176}, "percent_of_heat_by_frequency_cm-1": {"0 to 50": 25, "50 to 100": 47, "100 to 150": 16, "150 to 200": 4, "200 to 250": 2, "250 to 300": 1, "300 to 350": 1, "over 350": 5}, "percent_of_heat_by_branch": {"1": 27, "2": 28, "3": 31, "4": 1, "5": 1, "6": 1, "7 to 42": 11}, "modes_that_carry_the_most_heat": [{"branch": 3, "at": "q = (0, 1/5, 0)", "equivalent_wavevectors": 2, "frequency_cm-1": 51, "speed_km_per_s": 7.2, "lifetime_ps": 50, "percent_of_heat": 5.2}, {"branch": 3, "at": "q = (1/7, 1/5, −1/9)", "equivalent_wavevectors": 4, "frequency_cm-1": 65, "speed_km_per_s": 6.3, "lifetime_ps": 26, "percent_of_heat": 3.7}, {"branch": 3, "at": "q = (1/7, 1/5, 0)", "equivalent_wavevectors": 4, "frequency_cm-1": 70, "speed_km_per_s": 5.9, "lifetime_ps": 18, "percent_of_heat": 2.5}, {"branch": 3, "at": "q = (1/7, 0, −1/9)", "equivalent_wavevectors": 2, "frequency_cm-1": 44, "speed_km_per_s": 5.9, "lifetime_ps": 35, "percent_of_heat": 2.5}, {"branch": 1, "at": "q = (0, 1/5, 0)", "equivalent_wavevectors": 2, "frequency_cm-1": 17, "speed_km_per_s": 2.4, "lifetime_ps": 180, "percent_of_heat": 2.1}, {"branch": 1, "at": "q = (0, 1/5, 1/9)", "equivalent_wavevectors": 4, "frequency_cm-1": 42, "speed_km_per_s": 4.2, "lifetime_ps": 30, "percent_of_heat": 2.1}, {"branch": 2, "at": "q = (1/7, 1/5, −1/9)", "equivalent_wavevectors": 4, "frequency_cm-1": 38, "speed_km_per_s": 3.9, "lifetime_ps": 35, "percent_of_heat": 2.0}, {"branch": 3, "at": "q = (0, 1/5, 1/9)", "equivalent_wavevectors": 4, "frequency_cm-1": 69, "speed_km_per_s": 5.7, "lifetime_ps": 15, "percent_of_heat": 1.8}], "heat_capacity_weighted_anharmonic_linewidth_percent_of_frequency": 2.1, "cubic_forces_at_classical_thermal_displacements_percent_of_harmonic": 16, "four_phonon_percent_of_heat_carrying_phonons_scattering": 9, "tunnelling_percent_of_conductivity": 5}, "structure": {"cell": {"a": 7.344, "b": 9.602, "c": 5.285, "beta": 133.24}, "sites": [["Cu", "4a", 0, 0, 0], ["Cu", "4c", 0.25, 0.25, 0], ["Ni", "4e", 0, 0.4186, 0.25], ["O", "8f", 0.1776, 0.1617, 0.6366], ["O", "8f", 0.2001, 0.4166, 0.7782]], "relaxed_in": "r²SCAN+U (U = 2.4 eV on Ni)", "starting_structure": "a calculated one from the Materials Project"}, "ground_state": {"method": "r²SCAN+U", "program": "dft", "energy_above_hull_meV_per_atom": 75, "magnetic_order": "antiferromagnetic"}, "notes_on_the_results": {"notes": ["The direction of the lowest principal value lies 20° from a.", "The forces are those of the antiferromagnetic state that was calculated, at 0 K. Its spins then have less symmetry than the crystal, so the fit averages the force constants over their domains, and misses the harmonic forces by 2.2%. Heat that the spins carry is left out, and so is their scattering of phonons. That scattering would lower the lattice's part, above all where the spins are disordered. In our test at 300 K, MnF₂, MnO and MnTe, and NiO and Fe₂O₃ with a U, came out at 0.7 to 1.4 times their measured conductivities, but Cr₂O₃ at 3.4 times.", "The conductivity would be 10% higher without four-phonon scattering, and unchanged in the relaxation-time approximation.", "Our own correction for the longest sound waves, which phono3py's mesh samples poorly, gives 14% of the conductivity.", "The grains' walls are taken to scatter every phonon. The conductivity in grains includes 0.46 W/(m K) of tunnelling, which was calculated again with the walls' scattering added to the modes' widths. The values by axis within one grain include tunnelling.", "Tunnelling isn't calculated again for the mean values without four-phonon scattering and with one isotope of each element, but is held at 0.46 W/(m K).", "By the fitted force constants, the lowest optical mode at Γ is 142 cm⁻¹, moving the atoms mostly along a, with 65% of its kinetic energy on Ni and 29% on Cu (15% on Cu1 and 14% on Cu2); and the lowest mode of the waves that double the cell, at the zone-boundary point q = (1, 0, 0) ≡ (0, 1, 0), is 60 cm⁻¹, with 36% of its kinetic energy on Ni, 34% on Cu (34% on Cu1) and 30% on O (16% on O2 and 14% on O1). A mode can be low because its atoms are heavy, so these shares needn't show which atom is held most loosely.", "A separate calculation of its harmonic spectrum, by frozen waves, found no imaginary mode at its own wavevectors."]}, "run_times": {"this_property": ["Drawing of randomly displaced supercells: 3 s on 4 vCPUs (Intel Xeon).", "r²SCAN+U single point, 54 runs (spin-polarised): from 45 s (84 atoms, 2×2×2 k-mesh) to 5.9 min (140 atoms, 2×2×2 k-mesh) on 16 vCPUs (AMD EPYC), summing to 2.2 h.", "PBEsol+U single point (28 atoms, 48 k-points, spin-polarised): 22 s on 16 vCPUs (AMD EPYC).", "PBEsol+U search for the lowest filling of the orbitals (28 atoms, 12 k-points, spin-polarised, light settings): 2.2 min on 4 vCPUs (AMD EPYC).", "PBEsol+U single point, 3 runs (28 atoms, spin-polarised): from 19 s (48 k-points) to 46 s (192 k-points) on 16 vCPUs (AMD EPYC), summing to 1.8 min.", "PBEsol+U relaxation (28 atoms, 80 k-points, spin-polarised, 5 steps): 35 s on 16 vCPUs (AMD EPYC).", "PBEsol+U single point with band energies, 2 runs (28 atoms, 168 k-points, spin-polarised): 32 s (bands at 37 k-points) and 90 s (bands at 275 k-points) on 16 vCPUs (AMD EPYC).", "PBEsol+U DFPT permittivity and Born charges with their ground state (28 atoms, 168 k-points, further k-points of its own for the field's response, spin-polarised): 11 min on 16 vCPUs (AMD EPYC).", "phono3py and FourPhonon, phonon Boltzmann transport with three-phonon scattering and randomly sampled four-phonon processes, after a fit of force constants to given forces (14 atoms, 630 three-phonon q-points): 7.7 min on 16 vCPUs (AMD EPYC).", "Together these used 42 vCPU-hours."]}}